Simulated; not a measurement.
{"formula": "V2SiO7", "space_group": "P6_3/m", "property": "orbital make-up of the electronic states", "method": {"name": "r²SCAN, with Löwdin's projections of the states", "program": "our DFT code", "known_error": "In our tests on 61 crystals, our DFT code and VASP agreed within 0.05 eV on a centre and 1 point on a share nine times in ten, but another choice of orbitals often changes a share by 10 to 60% of itself, and typically moves a centre by 0.1 eV, or by 0.3 for an early metal's d and 0.7 for a metal's p."}, "notes": ["Our DFT code projects the states on free atoms' orbitals, made orthogonal by Löwdin's method, and our own script averages over energy, so counts and shares are approximate.", "A shell's centre is the mean energy of the middle 80% of its filled states, over all its element's atoms, and its marks are the means around their 10% and 90% points. Its count includes its share of the bonds, so a formally empty shell has one too.", "What a shell has below the lowest energy that is counted, as in the 2s bands of N, O and F, is left out, so its count can be short.", "Energies are from the valence-band top, and states are counted down to −12 eV. A shell may have gaps between its marks, so its centre is a mean and needn't be a level. Weight in a distant band can pull a mark far out, and the centre too.", "The shares of the highest filled and the lowest empty state are means over any states that are degenerate with them. Those within 0.3 eV can differ, since a flatter band nearby can outweigh that state.", "The rest of the states lies in shells that aren't named, such as most elements' outer s, or in no orbital, as between the atoms. Most metals' empty p shells aren't projected on, so their neighbours' counts and shares take in part of that weight.", "The remaining notes are on the crystal's structure and ground state.", "In our tests on thirteen oxides of pentavalent V, the gap in r²SCAN was from 13% narrower than the measured one to 30% wider, and more often wider."], "structure": {"cell": {"a": 5.026, "c": 13.419}, "sites": [["V", "4f", "1/3", "2/3", 0.1187], ["Si", "2b", 0, 0, 0], ["O", "2c", "1/3", "2/3", 0.25], ["O", "12i", 0.072, 0.3149, 0.0769]], "relaxed_in": "r²SCAN", "starting_structure": "a calculated one from the Open Quantum Materials Database"}, "values": {"filled_shells": {"V 3d": {"electrons_per_atom": 2.9, "centre_eV": -3.33, "lower_mark_eV": -5.4, "upper_mark_eV": -1.4}, "Si 3p": {"electrons_per_atom": 0.8, "centre_eV": -5.12, "lower_mark_eV": -5.4, "upper_mark_eV": -4.3}, "O 2p": {"electrons_per_atom": 4.8, "centre_eV": -2.45, "lower_mark_eV": -5.2, "upper_mark_eV": -0.4}}, "shares_within_0.3_eV_of_the_valence_band_top_percent": {"O 2p": 96, "V 3d": 3, "the rest": 2}, "shares_within_0.3_eV_of_the_conduction_band_bottom_percent": {"V 3d": 73, "O 2p": 23, "Si 3p": 1, "the rest": 3}, "shares_of_the_highest_filled_state_percent": {"O 2p": 96, "V 3d": 3, "the rest": 1}, "shares_of_the_lowest_empty_state_percent": {"V 3d": 76, "O 2p": 19, "Si 3p": 1, "the rest": 4}}, "ground_state": {"method": "r²SCAN", "program": "our DFT code", "energy_above_hull_meV_per_atom": 50, "magnetic_order": "none"}, "run_times": {"this_property": ["Our DFT code, r²SCAN single point with density of states (20 atoms, 108 k-points, 845-point k-mesh for the density of states): 15 s on 16 vCPUs (AMD EPYC)."]}}